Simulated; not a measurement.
{"formula": "Fe5Ni4", "space_group": "I4/mmm", "property": "magnetocrystalline anisotropy and orbital moments", "method": {"name": "r²SCAN with spin–orbit coupling, in the projected form, by second variation, summed by tetrahedra, without the spins' canting", "program": "dft", "known_error": "On 20 ferromagnetic metals in our tests, given their measured structures and orders, it had the measured easy direction for 16 and the anisotropy constant within a factor of two for 10, but another order can reverse its sign. r²SCAN has no unique form for spins that can tilt. On 60 random magnets with small cells, in the DFT code but with smearing, older PAW data and coarser k-meshes, the spin–orbit part in its multicollinear form, which we trust less, differed from the projected form's by a median of 21%, and had the other sign for 6."}, "notes": ["The anisotropy is for 0 K, and includes the dipolar energy. We haven't tested the orbital moments against measurements.", "An element's sites are numbered as they come in the structure.", "The remaining notes are on the crystal's structure and ground state.", "r²SCAN puts the magnetic metals Cr, Fe and Co too low in energy beside many of their compounds, so one that has been made can seem unstable, most of all where that element is among its competing phases.", "r²SCAN can give a metal moments that are too large, or that the real one lacks, and can choose the wrong order."], "values": {"anisotropy_constant_MJ_per_m3": -0.88, "anisotropy_energy_meV_per_magnetic_atom": -0.062, "easy_plane_at_right_angles_to": "c", "direction_is_clear_of_the_k_point_error": true, "field_that_turns_it_out_of_the_plane_T": 1.1, "spin_magnetisation_T": 1.96, "orbital_moments_μB": {"spins along c": {"Fe1": 0.051, "Fe2": 0.051, "Ni": 0.045}, "spins along a": {"Fe1": 0.052, "Fe2": 0.055, "Ni": 0.053}}}, "structure": {"cell": {"a": 7.484, "c": 3.64}, "sites": [["Fe", "2a", 0, 0, 0], ["Fe", "8i", 0.3261, 0, 0], ["Ni", "8h", 0.3322, 0.3322, 0]], "relaxed_in": "r²SCAN", "starting_structure": "a calculated one from the Alexandria database"}, "ground_state": {"method": "r²SCAN", "program": "dft", "energy_above_hull_meV_per_atom": 43, "magnetic_order": "ferromagnetic"}, "notes_on_the_results": {"notes": ["Spin–orbit coupling is added to the collinear state by second variation. In r²SCAN the spin moments within atomic spheres are Fe1 2.82, Fe2 3.01, Ni 0.76 μB. The magnetic atoms are taken to be those of Fe1, Fe2 and Ni.", "The spins lie in the plane at right angles to c. Along c they cost 0.062 meV per magnetic atom more, so K = −0.88 MJ/m³, to within about 0.01 from the k-points and how they are summed.", "In meV per magnetic atom, the energy along a less that along c is made of −0.056 from spin–orbit coupling in second variation with smearing, −0.001 from removing the smearing and −0.005 from the dipolar fields between the atoms (without a sample's shape). Half the change in each element's spin–orbit energy is Fe +0.014, Ni −0.069. That splits what two elements cause together equally between them, and would add up to the first part if second order were exact.", "Orbital moments are means over a site's atoms, projected on orthogonalised (Löwdin) atomic orbitals, in second variation, and positive where parallel to the atom's spin.", "As a magnet it has no easy axis, and so no magnetic hardness.", "The dipolar part is summed over the spin density of the run without spin–orbit coupling. It leaves out each atom's field on itself, taking an atom to be all the points that lie nearest to it.", "In its projected form, r²SCAN sees the spin density only along the direction that is being tested, so a tilt of the spins away from that direction has no exchange field. Symmetry lets the spins cant when they lie along some of these directions. The projected form leaves out the energy of that canting, which can exceed the whole anisotropy, and reverse its sign.", "The finest k-mesh has 2,880 points. The directions' energies are summed on it by tetrahedra, which have no smearing but converge more slowly with the k-mesh. The density, the spin and orbital moments and the elements' shares have a Gaussian smearing of 0.1 eV. The PAW data and the cutoff, of 561 eV, are the defaults of the DFT code."]}, "run_times": {"this_property": ["r²SCAN single point (9 atoms, 360 k-points, spin-polarised): 20 s on 4 vCPUs (Intel Xeon).", "NumPy and SciPy, dipolar sum over the spin density: 5 s on 4 vCPUs (Intel Xeon).", "r²SCAN single point with force-theorem magnetic anisotropy, continued from the converged state (9 atoms, 360 k-points, 2,880-point k-mesh for the non-self-consistent bands, spin-polarised): 3.4 min on 4 vCPUs (Intel Xeon).", "Together these used 15 vCPU-minutes."]}}